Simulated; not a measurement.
{"formula": "Cs3CmSb2O6", "space_group": "P-3m1", "property": "refractive index and optical absorption", "method": {"name": "r²SCAN by independent particles, moved to HSE06's gap, without excitons, local fields, phonons or spin–orbit coupling", "program": "dft", "known_error": "We have no test on magnets, and in our tests on 54 other crystals with direct gaps over 1.2 eV, it missed the refractive index measured below the gap by 3% on average."}, "notes": ["Spin–orbit coupling, which is left out, narrows the band gap by an estimated 0.35 eV, and may move the onsets by as much.", "The onsets share the error of HSE06's gap. We have no test on such magnets, and in our tests on four magnetic dioxides of actinides HSE06 missed the measured gap by 0.3 eV on average.", "The remaining notes are on the crystal's structure and ground state.", "Nearly all the compounds of Cm from which the hull is built are copies of like elements' compounds, so a missing competing phase is likelier than usual.", "The gap in r²SCAN is typically 20 to 30% too narrow, by our tests.", "With spin–orbit coupling a gap in r²SCAN is usually too narrow, so it needn't be nearer the real one than the gap without.", "r²SCAN can choose the wrong magnetic order, or give one to a crystal that really has none."], "caution": "Some of these results are doubtful; see the notes after them.", "values": {"refractive_index_at_long_wavelengths": 1.91, "electronic_permittivity": 3.64, "refractive_index_at_589_nm": 1.97, "refractive_index_at_589_nm_by_polarisation": {"across c": 1.99, "along c": 1.91}, "birefringence_at_long_wavelengths": 0.07, "birefringence_at_589_nm": 0.084, "abbe_number": 21, "onset_of_direct_absorption_at_1_per_μm_eV": 3.73, "onset_above_band_gap_eV": 0.08, "onset_of_direct_absorption_at_10_per_μm_eV": 4.13, "direct_absorption_at_589_nm_per_μm": 0, "efficiency_of_an_ideal_solar_cell_0.5_μm_thick_by_direct_absorption_percent": 0.4}, "structure": {"cell": {"a": 6.336, "c": 7.919}, "sites": [["Cs", "1a", 0, 0, 0], ["Cs", "2d", "1/3", "2/3", 0.3294], ["Cm", "1b", 0, 0, 0.5], ["Sb", "2d", "1/3", "2/3", 0.7863], ["O", "6i", 0.1762, 0.8238, 0.6727]], "relaxed_in": "r²SCAN", "starting_structure": "a guess, made by putting other elements into another crystal's structure, with its cell estimated from like compounds, by learned potentials and a fit to DFT's volumes"}, "ground_state": {"method": "r²SCAN", "program": "dft", "energy_above_hull_meV_per_atom": 0, "magnetic_order": "antiferromagnetic"}, "notes_on_the_results": {"notes": ["Every transition is moved up by 0.87 eV, which makes the least direct gap 3.72 eV, as in HSE06. The band gap in HSE06 is 3.65 eV, and without phonons nothing is absorbed between the two.", "The transition across r²SCAN's least direct gap is allowed: its Kane energy 2|p|²/m is 1.28 eV, as a mean over polarisations (1.9 across c and 0.00 along c). That is summed over the 2 transitions within about 0.03 eV of the lowest.", "Some polarisation reaches 1 per μm at 3.72 eV, and at 3.86 eV all of them do, a spread of 0.13 eV. By axis, it is first reached at 3.72 eV across c and 3.85 eV along c.", "Up to 11 eV, the mean ε₂, smoothed by 0.1 eV, has peaks of 2.1 at 4.3 eV, 2.5 at 5.1 eV, 3.5 at 7.2 eV and 3.2 at 9.3 eV.", "In a magnet one shift for all transitions is crude, and those within an ion's own shell, which colour many such crystals, are missing. If p, d or f levels of Cm and Sb form a band edge, spin–orbit coupling mixes them, which can shrink the spread between polarisations. r²SCAN misplaces the f levels of Cm, so the transitions from or to them are unreliable.", "The order of its spins splits polarisations that the given structure makes alike, so the spread of the onsets is unsure, and the birefringence may owe something to that order."]}, "run_times": {"this_property": ["HSE06 single point with band energies (24 atoms, 16 k-points, bands at 5 k-points, spin-polarised): 10 min on 16 vCPUs (Intel Xeon).", "r²SCAN single point with independent-particle optics, 2 runs (24 atoms, 72 k-points, spin-polarised): 2.0 min (1 k-point for the optics, 70 empty bands) and 58 min (126 empty bands, k·p interpolation between the k-points) on 16 vCPUs (Intel Xeon).", "Together these used 19 vCPU-hours."]}}